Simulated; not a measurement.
{"formula": "NaCeSe4", "space_group": "P4/nbm", "property": "electric field gradients and quadrupole couplings", "method": {"name": "r²SCAN+rVV10", "program": "dft", "known_error": "In our tests on 74 crystals, none a known magnet or with a U, 83 quadrupole couplings lay typically 10% from the measured ones, but small ones can be far off, and in four salts with nearly degenerate d orbitals Fe's Mössbauer splittings were mostly 1.6 to 3 times too large."}, "notes": ["The gradients are for atoms at rest. Vzz is the tensor's principal value of largest size. A coupling is the size of eQVzz/h, for the isotope's tabulated quadrupole moment Q (Stone, IAEA, INDC(NDS)-0833, 2021).", "Spin–orbit coupling is left out, which can move the gradients at and beside Ce. In our tests it moved some heavy elements' by next to nothing, and Bi's in Bi₂Se₃ by over half.", "The gradients are those of the magnetic state, whose order, uneven filling of the orbitals or slight distortion can give a site a gradient or an asymmetry that the structure's symmetry forbids. Where it makes a site's atoms differ, the largest is given. An NQR line leaves out the hyperfine field of that order, which would split it.", "The remaining notes are on the crystal's structure and ground state.", "r²SCAN leaves the 4f electron of trivalent Ce at the Fermi level, which can make an insulator a metal. A partly filled 4f shell has several states in r²SCAN, and a calculation can end in one that is up to 0.1 eV per atom above the lowest.", "Beside the open 4f shell of trivalent Ce, Eu or Yb, the gap in r²SCAN+rVV10 usually opens at the 4f levels, and was 4 to 8 times too narrow in our tests on five oxides.", "r²SCAN+rVV10 can choose the wrong magnetic order, or give one to a crystal that really has none."], "caution": "The crystal's structure or ground state is in some doubt; see the notes after the results.", "values": {"sites": {"Na": {"Vzz_1e21_V_per_m2": 0.086, "asymmetry": 0.0, "Vzz_axis": "along c", "isotope": "23Na", "quadrupole_coupling_size_MHz": 0.217, "highest_NQR_line_MHz": 0.109}, "Ce": {"Vzz_1e21_V_per_m2": null}, "Se": {"Vzz_1e21_V_per_m2": 53.4, "asymmetry": 0.1}}}, "structure": {"origin_choice": 2, "cell": {"a": 6.307, "c": 7.57}, "sites": [["Na", "2a", 0.25, 0.25, 0], ["Ce", "2b", 0.25, 0.25, 0.5], ["Se", "8m", 0.1156, 0.8844, 0.2592]], "relaxed_in": "r²SCAN+rVV10", "starting_structure": "a guess, made by putting other elements into another crystal's structure, and relaxing or resizing it with learned potentials"}, "ground_state": {"method": "r²SCAN+rVV10", "program": "dft", "energy_above_hull_meV_per_atom": 20, "magnetic_order": "ferromagnetic", "kind_of_order_is_decided_in_this_method": false}, "notes_on_the_results": {"notes": ["In 10²¹ V/m², Vzz comes out as +1.36 (asymmetry 0.00) at Ce. That isn't given as a value, since the f shell may be partly filled, and this calculation can't be relied on for which of its orbitals are filled.", "The remaining notes are on the crystal's structure and ground state.", "The magnetic order is undecided, since the states that were compared may fill their orbitals differently.", "An earlier run with moments ended about 28 meV per atom below the ground state that is given, in a state of the electrons that the final runs didn't find again. So the crystal's energy is probably too high by about that, and the differences between its magnetic orders are in doubt."]}, "run_times": {"this_property": ["r²SCAN+rVV10 single point with electric field gradients (12 atoms, 288 k-points, spin-polarised): 23 s on 16 vCPUs (AMD EPYC)."]}}